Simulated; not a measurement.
{"formula": "K2NaFeH6", "space_group": "C2/c", "property": "electric field gradients and quadrupole couplings", "method": {"name": "r²SCAN", "program": "dft", "known_error": "In our tests on 74 crystals, none a known magnet or with a U, 83 quadrupole couplings lay typically 10% from the measured ones, but small ones can be far off, and in four salts with nearly degenerate d orbitals Fe's Mössbauer splittings were mostly 1.6 to 3 times too large."}, "notes": ["The gradients are for atoms at rest. Vzz is the tensor's principal value of largest size. A coupling is the size of eQVzz/h, for the isotope's tabulated quadrupole moment Q (Stone, IAEA, INDC(NDS)-0833, 2021). A site's number counts its element's sites in the structure's order.", "The gradients are those of the magnetic state, whose order, uneven filling of the orbitals or slight distortion can give a site a gradient or an asymmetry that the structure's symmetry forbids. Where it makes a site's atoms differ, the largest is given. An NQR line leaves out the hyperfine field of that order, which would split it.", "Our tests had no ²H.", "The remaining notes are on the crystal's structure and ground state.", "r²SCAN can choose the wrong magnetic order, or give one to a crystal that really has none."], "caution": "The crystal's structure or ground state is in some doubt; see the notes after the results.", "values": {"sites": {"K1": {"Vzz_1e21_V_per_m2": 0.43, "asymmetry": 0.63, "Vzz_axis": "at 73° to the line to its nearest atom, an H", "isotope": "39K", "quadrupole_coupling_size_MHz": 0.62, "highest_NQR_line_MHz": 0.33}, "K2": {"Vzz_1e21_V_per_m2": -0.189, "asymmetry": 0.12, "Vzz_axis": "at 26° to the line to its nearest atom, an H", "isotope": "39K", "quadrupole_coupling_size_MHz": 0.275, "highest_NQR_line_MHz": 0.138}, "Na": {"Vzz_1e21_V_per_m2": 0.075, "asymmetry": 0.76, "isotope": "23Na", "quadrupole_coupling_size_MHz": 0.188, "highest_NQR_line_MHz": 0.103}, "Fe": {"Vzz_1e21_V_per_m2": 11.9, "asymmetry": 0.05}, "H1": {"Vzz_1e21_V_per_m2": 0.95, "asymmetry": 0.1, "isotope": "2H", "quadrupole_coupling_size_MHz": 0.066, "highest_NQR_line_MHz": 0.051}, "H2": {"Vzz_1e21_V_per_m2": 0.95, "asymmetry": 0.1, "isotope": "2H", "quadrupole_coupling_size_MHz": 0.066, "highest_NQR_line_MHz": 0.051}, "H3": {"Vzz_1e21_V_per_m2": 0.95, "asymmetry": 0.1, "isotope": "2H", "quadrupole_coupling_size_MHz": 0.066, "highest_NQR_line_MHz": 0.051}}}, "structure": {"cell": {"a": 7.915, "b": 7.913, "c": 7.914, "beta": 90.37}, "sites": [["K", "4e", 0, 0.0006, 0.25], ["K", "4e", 0, 0.5005, 0.25], ["Na", "4c", 0.25, 0.25, 0], ["Fe", "4d", 0.25, 0.25, 0.5], ["H", "8f", 0.0453, 0.2541, 0.504], ["H", "8f", 0.2457, 0.2447, 0.7046], ["H", "8f", 0.2459, 0.4547, 0.4955]], "relaxed_in": "r²SCAN", "starting_structure": "a calculated one from the Open Quantum Materials Database"}, "ground_state": {"method": "r²SCAN", "program": "dft", "energy_above_hull_meV_per_atom": 0, "magnetic_order": "antiferromagnetic"}, "notes_on_the_results": {"notes": ["The remaining notes are on the crystal's structure and ground state.", "The crystal's structure is within 0.1 Å of space group Fm-3m.", "Without a U, the gap in r²SCAN of a compound with moments on an open d shell can be several times too narrow."]}, "run_times": {"this_property": ["r²SCAN single point with electric field gradients (40 atoms, 96 k-points, spin-polarised): 51 s on 16 vCPUs (Intel Xeon)."]}}